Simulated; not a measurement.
{"formula": "Cs3Mn4P12O36", "space_group": "Cm", "property": "magnetic ground state among collinear orders", "method": {"name": "r²SCAN+U (U = 1.7 eV on Mn)", "program": "dft", "known_error": "On oxides and halides with a U in our tests, it told rightly whether a magnet has a net moment or is an antiferromagnet in 158 of 184, missed measured ordered moments by 0.3 μB on average, and gave an order to 10 of 11 that really have none. Its competing phases and elements may have used any of our builds. Put on one zero, their energies agreed within 0.13 meV per atom in nine of ten, but about one magnetic run in fifty ended in another state."}, "notes": ["The moments are spins alone, and a site's is that within a sphere whose radius is about 0.4 of its atom's shortest bond.", "A label such as Mn1 counts that element's sites, in the structure's order.", "In our tests on oxides of divalent Mn or Ni, the gap in r²SCAN with a U was mostly too narrow, by up to 1.8 eV.", "With a U, an order of the d orbitals can distort a crystal far more than it really does."], "caution": "Some of these results are doubtful; see the notes after them.", "values": {"magnetic_order": "ferrimagnetic", "kind_of_order_is_decided_in_this_method": false, "net_moment_μB_per_formula_unit": 9.0, "magnetisation_T": 0.13, "site_moments_μB": {"Mn1": 3.41, "Mn4": 4.26, "Mn2": 4.27, "Mn3": -4.28}, "list_of_orders": [{"order": "spins opposed in all of the Mn–Mn pairs at 5.34 Å and none at 5.90 Å", "energy_meV_per_magnetic_atom": -0.1}, {"order": "parallel spins", "energy_meV_per_magnetic_atom": 0}, {"order": "spins opposed in half of the Mn–Mn pairs at 5.34 Å and all at 5.90 Å", "energy_meV_per_magnetic_atom": 0.1}, {"order": "spins opposed in half of the Mn–Mn pairs at 5.34 Å and none at 5.90 Å", "energy_meV_per_magnetic_atom": 0.2}, {"order": "the ground state's order (spins opposed in half of the Mn–Mn pairs at 5.34 Å and half at 5.90 Å)", "energy_meV_per_magnetic_atom": 10.7}]}, "structure": {"cell": {"a": 16.317, "b": 10.042, "c": 12.505, "beta": 127.51}, "sites": [["Cs", "2a", 0, 0, 0], ["Cs", "4b", 0.004, 0.2151, 0.4985], ["Mn", "2a", 0.212, 0, 0.9118], ["Mn", "2a", 0.2487, 0, 0.4261], ["Mn", "2a", 0.7496, 0, 0.5739], ["Mn", "2a", 0.7986, 0, 0.0918], ["P", "2a", 0.245, 0, 0.6843], ["P", "2a", 0.3335, 0, 0.2203], ["P", "2a", 0.668, 0, 0.7673], ["P", "2a", 0.7715, 0, 0.3344], ["P", "4b", 0.1036, 0.2923, 0.8709], ["P", "4b", 0.13, 0.2937, 0.3002], ["P", "4b", 0.3769, 0.2098, 0.7021], ["P", "4b", 0.4064, 0.2019, 0.1261], ["O", "2a", 0.1784, 0, 0.5343], ["O", "2a", 0.1841, 0, 0.7394], ["O", "2a", 0.2313, 0, 0.0794], ["O", "2a", 0.3303, 0, 0.3358], ["O", "2a", 0.6521, 0, 0.6369], ["O", "2a", 0.7732, 0, 0.8977], ["O", "2a", 0.8288, 0, 0.483], ["O", "2a", 0.8362, 0, 0.2872], ["O", "4b", 0.0167, 0.3417, 0.1698], ["O", "4b", 0.1019, 0.1476, 0.8398], ["O", "4b", 0.103, 0.3745, 0.7596], ["O", "4b", 0.1437, 0.1496, 0.2873], ["O", "4b", 0.1473, 0.3442, 0.4246], ["O", "4b", 0.1825, 0.3443, 0.008], ["O", "4b", 0.1964, 0.3746, 0.2668], ["O", "4b", 0.318, 0.1252, 0.7465], ["O", "4b", 0.3265, 0.1442, 0.9903], ["O", "4b", 0.3544, 0.1543, 0.5761], ["O", "4b", 0.3583, 0.3521, 0.7125], ["O", "4b", 0.4, 0.1247, 0.2353], ["O", "4b", 0.41, 0.3461, 0.1535], ["O", "4b", 0.4926, 0.1712, 0.8299]], "relaxed_in": "r²SCAN+U (U = 1.7 eV on Mn)", "starting_structure": "a measured one from the Crystallography Open Database"}, "ground_state": {"method": "r²SCAN+U", "program": "dft", "energy_above_hull_meV_per_atom": 0}, "notes_on_the_results": {"notes": ["By their coarse meshes of k-points, the list's energies can be several meV off.", "The crystal's relaxation began in space group C2/m with 55 atoms in the primitive cell, and didn't keep that symmetry.", "The magnetic order is undecided, since the runs disagree on how the lowest states rank. One of them has opposed spins and no net moment, and the values are for another. Spins are parallel out to 5.33 Å, and opposed in all of the Mn2–Mn3 pairs at 5.35 Å and in none of the Mn2–Mn4 pairs at 5.83 Å.", "This is the lowest state found from 28 collinear starts. The list's distances and energies, per Mn, are from rougher runs with fewer k-points, on the structure to which parallel spins first relaxed. With the full k-points, this state lies 0.3 meV per Mn below parallel spins. The order that is lowest in the list has no final run to set against this one, so the pattern of the opposed spins is in doubt. The list leaves out further states, from +0.3 up.", "This order ends lower than in the list, after a relaxation that shifts atoms by up to 0.18 Å.", "Parallel spins gain 2.3 meV per Mn when they are put on this order's own structure, with no atom moved. The comparison of the orders is with that state, on a finer k-mesh than the other final runs', on whose own mesh it lies 0.3 meV per Mn above this one.", "The electrons with a U may settle in several states, and this is the lowest that a search found in this cell. The orbitals with a U have less symmetry than the starting structure, and the atoms were free to follow."]}}